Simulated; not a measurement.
{"formula": "NdHg2", "space_group": "P6/mmm", "property": "electric field gradients and quadrupole couplings", "method": {"name": "r²SCAN", "program": "our DFT code", "known_error": "These runs use's own PAW data, which differ from the ground state's."}, "notes": ["The gradients are for atoms at rest. Vzz is the tensor's principal value of largest size. A coupling is the size of eQVzz/h, for the isotope's tabulated quadrupole moment Q (Stone, IAEA, INDC(NDS)-0833, 2021).", "Spin–orbit coupling is left out, which can move the gradients at and beside Hg. In our tests it moved some heavy elements' by next to nothing, and Bi's in Bi₂Se₃ by over half.", "We haven't compared a gradient at Hg with measurement, so the known error doesn't cover it.", "In our tests on five metals of lanthanides with 4f in the core, each relaxed in both codes, our DFT code's and VASP's gradients at atoms other than the lanthanide and Pt differed by up to a quarter, and small ones and their asymmetries by more.", "Any hyperfine field from the 4f moments of Nd is left out.", "The remaining notes are on the crystal's structure and ground state.", "A measured crystal that otherwise matches it is reported with a distortion to a lower symmetry, which the calculated one lacks.", "Nd is calculated as trivalent, with its 4f electrons held in the core, so their moment and levels are left out. Its PAW file is pslibrary's, regenerated with an added f projector that was set by agreement with VASP.", "The ground state's values with spin–orbit coupling are our DFT code's without it, plus the changes that VASP finds in r²SCAN, since our DFT code can't add it with our PAW files that hold 4f electrons in the core."], "structure": {"cell": {"a": 4.952, "c": 3.577}, "sites": [["Nd", "1a", 0, 0, 0], ["Hg", "2d", "1/3", "2/3", 0.5]], "relaxed_in": "r²SCAN", "starting_structure": "a measured one from the Crystallography Open Database"}, "values": {"sites": {"Nd": {"Vzz_1e21_V_per_m2": null}, "Hg": {"Vzz_1e21_V_per_m2": 32.5, "asymmetry": 0.0, "Vzz_axis": "along c", "isotope": "201Hg", "quadrupole_coupling_size_MHz": 304, "highest_NQR_line_MHz": 152}}}, "ground_state": {"method": "r²SCAN", "program": "our DFT code", "energy_above_hull_meV_per_atom": 0, "magnetic_order_without_4f_moments": "none"}, "notes_on_the_results": {"notes": ["In 10²¹ V/m², Vzz comes out as +1.41 (asymmetry 0.00) at Nd. That isn't given as a value, since the 4f electrons are frozen as a round shell, which leaves out their own gradient.", "The remaining notes are on the crystal's structure and ground state.", "The crystal's relaxation began in space group P-3m1 with 3 atoms in the primitive cell, and ended within 0.03 Å of the higher symmetry of space group P6/mmm."]}, "run_times": {"this_property": ["Our DFT code, r²SCAN single point with electric field gradients (3 atoms, 15,717 k-points): 1.7 min on 4 vCPUs (Intel Xeon).", "Our DFT code, r²SCAN single point with electric field gradients on a coarser k-mesh as a check (3 atoms, 6,561 k-points): 73 s on 4 vCPUs (Intel Xeon).", "Together these used 12 vCPU-minutes."]}}